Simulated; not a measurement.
{"formula": "Cs2Dy2Se3S", "space_group": "P3m1", "property": "relaxed structure and formation energy", "method": {"name": "r²SCAN+rVV10", "program": "our DFT code"}, "notes": ["A learned potential took the relaxation's first steps, and DFT finished it. No distortion of lower symmetry was looked for, except any that an order of spins or orbitals brings, so the crystal may be unstable against one.", "The hull is built from a list of measured and predicted phases of these elements, in the same method. Most of those were relaxed by a learned potential and then loosely by DFT, which in a few left the potential's cell as it was.", "A label such as Cs1 counts that element's sites, in the structure's order.", "Our list of phases has no other structure of this formula, so none was compared.", "Dy is calculated as trivalent, with its 4f electrons held in the core, so their moment and levels are left out. Its PAW file is pslibrary's, regenerated with an added f projector that was set by agreement with VASP.", "Holding 4f in the core leaves false steps in formation energy from one lanthanide to the next. The energy above the hull mostly cancels these steps. A frozen 4f shell overstates the lanthanides' contraction. In our r²SCAN tests against measured cells, insulators' volumes were typically 2% too large with Pr or Nd and 1 to 2% too small with Dy to Tm, against 0.5% too large with Y, La or Lu.", "The gap in r²SCAN+rVV10 is usually too narrow, but the 4f levels that are left out, above all Pr's and Tb's, can really lie inside a wide gap, and make the real one narrower still."], "values": {"formation_energy_eV_per_atom": -2.076, "energy_above_hull_meV_per_atom": 4, "band_gap_eV": 2.08, "gap_is_direct": false, "least_direct_gap_eV": 2.83, "density_g_per_cm3": 5.79, "volume_Å3_per_atom": 30.83, "magnetic_order_without_4f_moments": "none", "dimensions_of_bonding": 3, "is_polar": true, "nearest_neighbours_Å": {"Dy–S": 2.79, "Dy–Se": 2.87, "Cs–S": 3.48, "Cs–Se": 3.54}, "neighbours": {"Cs1": "3 S at 3.48 Å and 3 Se at 3.54 Å [distorted CsS₃Se₃ trigonal prism]", "Cs2": "6 Se (3 at 3.54 and 3 at 3.55 Å) [distorted CsSe₆ trigonal prism]", "Dy1": "3 S at 2.79 Å and 3 Se at 2.87 Å [DyS₃Se₃ octahedron, angles 85 to 97°]", "Dy2": "6 Se at 2.87 Å [DySe₆ octahedron, angles 87 to 93°]", "Se1, Se2 and Se3": "3 Dy at 2.87 Å and 3 Cs at 3.54 to 3.55 Å", "S": "3 Dy at 2.79 Å and 3 Cs at 3.48 Å"}, "lowest_mixture_of_other_formulas": [{"formula": "CsDySe2", "space_group": "P6_3/mmc", "share_of_atoms": 0.75, "formation_energy_eV_per_atom": -2.046, "structure_is_by_analogy": true}, {"formula": "CsDyS2", "space_group": "P6_3/mmc", "share_of_atoms": 0.25, "formation_energy_eV_per_atom": -2.181, "structure_is_from": "the Materials Project"}], "energy_above_that_mixture_meV_per_atom": 4}, "structure": {"cell": {"a": 4.161, "c": 16.454}, "sites": [["Cs", "1a", 0, 0, 0], ["Cs", "1b", "1/3", "2/3", 0.4929], ["Dy", "1c", "2/3", "1/3", 0.2392], ["Dy", "1c", "2/3", "1/3", 0.7466], ["Se", "1a", 0, 0, 0.335], ["Se", "1a", 0, 0, 0.6515], ["Se", "1b", "1/3", "2/3", 0.842], ["S", "1b", "1/3", "2/3", 0.1534]], "relaxed_in": "r²SCAN+rVV10", "before_relaxation": {"source": "a calculated one from the Open Quantum Materials Database", "space_group": "P3m1", "cell": {"a": 4.217, "c": 16.58}, "sites": [["Cs", "1a", 0, 0, 0], ["Cs", "1b", "1/3", "2/3", 0.492], ["Dy", "1c", "2/3", "1/3", 0.2389], ["Dy", "1c", "2/3", "1/3", 0.7458], ["Se", "1a", 0, 0, 0.3345], ["Se", "1a", 0, 0, 0.6511], ["Se", "1b", "1/3", "2/3", 0.8406], ["S", "1b", "1/3", "2/3", 0.1541]]}}, "notes_on_the_results": {"notes": ["Through its 3 Se and 3 S, Dy1 shares edges with 6 Dy. Through its 6 Se, Dy2 shares edges with 6 Dy. That count leaves out Cs.", "The formation energy is relative to bcc Cs, hcp Dy (taken without spin, though weak 5d moments would lower that metal by about 20 meV per atom in r²SCAN with 4f frozen), trigonal Se and orthorhombic S₈.", "No moments survive from a start with parallel spins.", "The band gap is indirect, from Γ to M. The least direct gap lies at M."], "on_the_method": {"known_error": "On compounds with a large volume per atom in our tests, it missed measured formation enthalpies by 0.06 eV per atom and volumes by 1.7% on average. Its competing phases and elements may have used any of our builds. Put on one zero, their energies agreed within 0.13 meV per atom in nine of ten, but about one magnetic run in fifty ended in another state."}}, "run_times": {"relaxation_and_ground_state": ["The learned potential PET-OMat, first guess at the structure, which DFT may not use (8 atoms): 6 s on 4 vCPUs (Intel Xeon).", "Our DFT code, r²SCAN+rVV10 single point, 2 runs (8 atoms): 10 s (72 k-points, spin-polarised) and 11 s (225 k-points) on 4 vCPUs (AMD EPYC).", "Our DFT code, r²SCAN+rVV10 relaxation (8 atoms, 72 k-points, 5 steps): 12 s on 4 vCPUs (AMD EPYC).", "Our DFT code, r²SCAN+rVV10 single point with band energies, 2 runs (8 atoms, 72 k-points): 7 s (bands at 11 k-points) and 11 s (bands at 59 k-points) on 4 vCPUs (AMD EPYC).", "Together these used 3.8 vCPU-minutes."]}}